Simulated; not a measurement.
{"formula": "C13H10FNO4S", "space_group": "Pc", "property": "Bader charges", "method": {"name": "r²SCAN+rVV10, with Bader's analysis of the density", "program": "our DFT code", "known_error": "In our tests on over 100 crystals, our DFT code's and VASP's mean charges of an element differed by 0.01 e in the median, and by about 0.3 e at most, in perchlorates, where our DFT code's match a calculation with all the electrons."}, "notes": ["Sites are numbered by element in the order of the structure's list, and are given only where an element's atoms differ by 0.05 e or more.", "A Bader charge is not an oxidation state: in a salt it's usually smaller, and in an alloy it also counts how the atoms share the space.", "Our own script averages the atoms' charges, and gives any maximum of the density on a bond between two like atoms of a non-metal or metalloid to those atoms.", "The remaining notes are on the crystal's structure and ground state.", "In a crystal of molecules, the gap in r²SCAN+rVV10 was typically 35 to 45% narrower than by G₀W₀ in our tests."], "structure": {"cell": {"a": 12.962, "b": 5.214, "c": 8.741, "beta": 91.33}, "sites": [["C", "2a", 0, 0.0104, 0], ["C", "2a", 0.0029, 0.3703, 0.6614], ["C", "2a", 0.0992, 0.0447, 0.4542], ["C", "2a", 0.1024, 0.422, 0.6154], ["C", "2a", 0.1515, 0.2585, 0.5131], ["C", "2a", 0.2614, 0.3033, 0.4745], ["C", "2a", 0.4679, 0.2068, 0.558], ["C", "2a", 0.5124, 0.0414, 0.453], ["C", "2a", 0.5208, 0.4188, 0.6173], ["C", "2a", 0.6121, 0.0877, 0.406], ["C", "2a", 0.6209, 0.4651, 0.5717], ["C", "2a", 0.6637, 0.2986, 0.4669], ["C", "2a", 0.9543, 0.1512, 0.6049], ["H", "2a", 0.1378, 0.0811, 0.8748], ["H", "2a", 0.1433, 0.4111, 0.159], ["H", "2a", 0.2835, 0.5048, 0.4803], ["H", "2a", 0.2822, 0.2224, 0.3642], ["H", "2a", 0.4693, 0.1229, 0.9107], ["H", "2a", 0.4839, 0.4553, 0.1982], ["H", "2a", 0.6511, 0.0376, 0.8271], ["H", "2a", 0.6661, 0.3753, 0.1156], ["H", "2a", 0.9579, 0.1764, 0.9585], ["H", "2a", 0.9631, 0.4942, 0.7401], ["O", "2a", 0.3224, 0.1283, 0.1092], ["O", "2a", 0.3257, 0.2725, 0.7614], ["O", "2a", 0.8126, 0.2272, 0.7528], ["O", "2a", 0.8128, 0.1162, 0.1132], ["N", "2a", 0.8525, 0.0829, 0.6605], ["S", "2a", 0.3414, 0.1455, 0.6166], ["F", "2a", 0.7607, 0.3422, 0.4237]], "relaxed_in": "r²SCAN+rVV10", "starting_structure": "a measured one from the Crystallography Open Database"}, "values": {"mean_charges_e": {"C": 0.02, "H": 0.12, "O": -0.93, "N": 0.37, "S": 2.6, "F": -0.68}, "charges_of_unlike_sites_e": {"C1": 0.0, "C2": 0.0, "C3": -0.02, "C4": -0.02, "C5": -0.01, "C6": -0.17, "C7": -0.23, "C8": -0.02, "C9": -0.01, "C10": 0.01, "C11": 0.02, "C12": 0.49, "C13": 0.22, "H1": 0.09, "H2": 0.09, "H3": 0.15, "H4": 0.12, "H5": 0.12, "H6": 0.11, "H7": 0.13, "H8": 0.13, "H9": 0.12, "H10": 0.11, "O1": -1.38, "O2": -1.38, "O3": -0.48, "O4": -0.48}, "mean_basin_volumes_Å3": {"C": 10.7, "H": 5.9, "O": 16.7, "N": 7.0, "S": 6.8, "F": 15.2}}, "ground_state": {"method": "r²SCAN+rVV10", "program": "our DFT code", "energy_above_hull_meV_per_atom": 367, "magnetic_order": "none"}, "run_times": {"this_property": ["Our DFT code, r²SCAN+rVV10 single point with Bader charges (60 atoms, 60 k-points): 38 s on 16 vCPUs (AMD EPYC)."]}}